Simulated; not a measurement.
{"formula": "La2Ni12Si7", "space_group": "P-6", "property": "optical response and colour of a metal", "method": {"name": "r²SCAN", "program": "dft", "known_error": "In our tests on 21 metals, its reflectance near 633 nm missed the measured one by 4 percentage points in the median, but by 19 to 28 in copper, TiN and AuAl₂, and in an earlier test by 38 in VN."}, "notes": ["The spectrum is that of independent particles, without local fields or spin–orbit coupling. The free electrons' damping isn't calculated, but taken as 0.1 eV. The transitions between bands are smeared by 0.1 eV, and their lifetimes, which would smooth peaks and dips, are left out.", "A reflectance is a flat surface's at normal incidence, and the colour is that of its mirror reflection in daylight. They and ε are means over polarisations. The film is free-standing and has that mean ε, and the sunlight is AM1.5G. The sphere is far smaller than the wavelength, and a value for a range is a mean over photon energy.", "r²SCAN misplaces the f levels of La, so the transitions from or to them are unreliable.", "The lowest plasmon is taken as the first energy at which ε₁ rises through zero with an ε₂ under 2, or under 5 if that zero is sharp. The strongest peak of energy loss can lie far higher. Over 8 eV ε₁ often grazes zero, so the plasmon can be many eV wide, and another zero could have counted. Its energy hasn't been tested against measurement."], "values": {"unscreened_plasma_energy_of_free_electrons_eV": 2.26, "least_unscreened_plasma_energy_over_polarisations_eV": 1.37, "polarisation_of_plasmon_and_onset": "along c", "lowest_plasmon_eV": 15.99, "interband_onset_eV": null, "reflectance_percent": {"450 nm": 46, "550 nm": 53, "633 nm": 51, "650 nm": 52}, "permittivity_at_633_nm": {"ε1": -0.83, "ε2": 16}, "interband_ε2": {"0.5 eV": 96, "0.75 eV": 68, "1 eV": 41, "1.25 eV": 28, "1.5 eV": 20, "2 eV": 16, "3 eV": 8.9, "5 eV": 9.1}, "plasmonic_quality_−ε1/ε2_at_633_nm": 0.05, "colour_CIELAB": {"L*": 77, "a*": -4, "b*": 6, "C*": 7}, "sunlight_absorbed_by_an_opaque_piece_percent": 42, "daylight_through_a_10_nm_film_percent": 28, "width_of_hyperbolic_range_eV": 0.0, "absorption_of_a_small_sphere_in_water_um2_per_um3": {"400 to 700 nm": 20, "700 to 1350 nm": 6.0}, "mean_interband_ε2_from_800_to_2500_nm": 47}, "structure": {"cell": {"a": 9.21, "c": 3.764}, "sites": [["La", "1a", 0, 0, 0], ["La", "1d", "1/3", "2/3", 0.5], ["Ni", "3j", 0.1197, 0.386, 0], ["Ni", "3j", 0.3913, 0.1937, 0], ["Ni", "3k", 0.0293, 0.7493, 0.5], ["Ni", "3k", 0.5643, 0.1372, 0.5], ["Si", "1e", "2/3", "1/3", 0], ["Si", "3j", 0.0443, 0.6007, 0], ["Si", "3k", 0.2744, 0.027, 0.5]], "relaxed_in": "r²SCAN", "starting_structure": "a calculated one from the Alexandria database"}, "ground_state": {"method": "r²SCAN", "program": "dft", "energy_above_hull_meV_per_atom": 77, "magnetic_order": "none"}, "notes_on_the_results": {"notes": ["The free electrons' plasma energy is 2.26 eV (1.4 across c and 3.4 along c). The plasmon is given for light polarised along c, where the crystal conducts best. That polarisation's ε₁ first rises through zero at 2.95 eV, but with an ε₂ of 9.0 that is too damped to count as a plasmon. The lowest zero that is sharp, or has little loss, is the plasmon at 15.99 eV.", "For light polarised along c, the ε₂ of the transitions between bands is already over 1 at 0.3 eV, the lowest energy that is looked at, so no onset is given. A clear window, in which it stays under 1 just above the plasmon, is looked for only where the plasmon lies under 5 eV.", "The absorption of a small sphere of it in water has no strong, clear peak between 0.5 and 5 eV, but rises to 46 μm² per μm³ by 5 eV. The sphere's plasmon needs ε₁ near −3.5 and a small ε₂.", "From 5.38 eV to 6.15 eV, ε₁ is negative for one polarisation and positive for another, and that is the widest of several such stretches. But to count as hyperbolic it has to be larger in size than ε₂ in both, and no such range is 0.05 eV wide. Within that stretch it comes nearest at 5.66 eV, where ε is 0.84 + 8.4i across c and −0.88 + 8.5i along c."]}, "run_times": {"this_property": ["r²SCAN single point with independent-particle optics (21 atoms, 300 k-points, 306 bands, k·p interpolation between the k-points): 2.5 min on 16 vCPUs (Intel Xeon)."]}}